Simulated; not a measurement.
{"material": "amorphous SiO₂/largely crystalline HfO₂ with an oxide layer of 50% W and 50% Yb, at 10.9×10¹⁴ cations/cm²", "family": "thinner and thicker dipole layers between amorphous silica and largely crystalline hafnia", "design": {"dopant": "Yb", "codopant": "W", "share": 50, "cations": 12}, "added_cations_1e14_per_cm2": {"W": 5.44, "Yb": 5.44}, "method": "Learned potentials made this structure. NEP89 quenched the two films, and PET-MAD relaxed them, and then, with every mass set to 25 u, melted the middle of the stack at 5000 K, held it at 3200 K for 4.5 ps, cooled it to 1400 K in 9 ps and then to 100 K, and relaxed it. r²SCAN in VASP at 420 eV (PAW, Γ point, dipole correction) then relaxed it for up to 12 steps, towards 0.12 eV/Å. Atoms tagged 0 stayed where the potentials put them, and those tagged 2 moved as one body. A threshold shift is the vacuum step of a blank, which is the same stack with a layer of HfO₂, less this stack's. The learned potential is poor for open 4f shells, so it melted Lu in place of Yb, and only the DFT relaxation tells the two apart. There Yb is trivalent, with its 4f electrons held in the core, so their levels are left out of the gap. Our DFT code has no PAW file of Eu, Gd or Yb with 4f in the core, so VASP calculated these cells. The undoped ones are our DFT code's. The blank's layer has as many cations as this one. What HSE06 adds to the blank is taken from a blank with eight. No cell was tested for whether bonds still join the silica to the hafnia.", "check_against_measurements": "At this dose the method failed its check. With La, Al and Y, mean shifts from the blank were 0.37 V off, where predicting no shift gives 0.29, though the three came out in the measured order. From the stack with no layer, which wasn't the check's zero, they were 0.20 V off. The measured values were interpolated or scaled from other doses, and the other elements and quantities are unchecked at this one. No measured shift was compared for W. No measured shift was compared for Yb.", "limits": "There is no silicon channel, gate metal or fixed charge, and the layer was put at the interface by hand. The potentials have no explicit long-range electrostatics. PET-MAD's energies favour large dipoles more than r²SCAN's do, so it probably exaggerates differences between layers. The slab's free faces can set its gap. The melt's height is fixed by an assumed volume for each oxide, which the added thickness mostly repeats.", "note": "This is one small glass. Its step scatters from glass to glass by 0.6 to 1.2 V, depending on the layer, so only the mean of many is a prediction. A state's shares are of its weight inside VASP's PAW spheres, and another division would give other shares.", "zero_of_the_shifts": "The blank only adds HfO₂ to HfO₂, which should shift nothing, yet its vacuum step lies 0.41 ± 0.05 V from that of the stack with no layer, for an unknown cause. So the zero of these shifts is unsure by about that much, and those from the blank were mostly more negative than the measured ones. This layer's mean shift is negative from the blank and positive from the stack with no layer, so the calculation doesn't show which way it moves a threshold.", "threshold_shift_of_all_cells_V": {"mean": -0.281, "standard_error": 0.092, "cells": 128, "mean_from_the_stack_with_no_layer": 0.129}, "r2SCAN": {"vacuum_step_hafnia_less_silica_eV": -0.359, "slab_gap_eV": 2.681, "highest_filled_state_shares": {"Si": 0.0, "O": 0.95, "Hf": 0.05, "Yb": 0.0, "W": 0.0}, "lowest_empty_state_shares": {"Si": 0.01, "O": 0.21, "Hf": 0.0, "Yb": 0.04, "W": 0.74}, "threshold_shift_V": -1.361, "largest_force_left_eV_per_angstrom": 0.187, "dopants": {"W": {"effective_coordination_number": 4.52, "oxygen_bond_angstrom": 1.834, "share_of_its_oxygens_on_Si": 0.27, "share_of_its_oxygens_on_Hf": 0.19}, "Yb": {"effective_coordination_number": 5.32, "oxygen_bond_angstrom": 2.189, "share_of_its_oxygens_on_Si": 0.24, "share_of_its_oxygens_on_Hf": 0.38}}, "Si_O_Si_bridges": 41, "oxygens_on_one_Si": 14, "O_O_bonds": 0}, "structure_from_the_learned_potentials": {"cell_angstrom": [10.5, 10.5, 32.0], "elements": "Si O O Si Si O O O O Si O O O Si O Si O Si O O O O Si O Si Si Si Si O O Si O O O Si Si Si Si O O O O Si O O O Si O O O O O O O O Si O O O O O O O O O Si O Si O Si O Si O O O Hf O O Hf O Hf Hf Hf O O Hf Hf O Hf O O O Hf O Hf O O O O O Hf Hf O O Hf O Hf O O O O O O Hf Hf O O Hf O O O O O Hf O Hf O O O Hf O Hf O O O Hf Hf O O Hf O O O O Yb W O O O O O W W O O O O W O O W O O W O O Yb O O O O Yb O Yb O O O O O Yb O Yb O", "tags": "011110101110101011011100011100110011010010000101001111111101111000100001212211212121211222211211112122212211112111122122121122222212211212112121111111111111111111111111111111111111111", "positions_angstrom": [[6.169, 8.598, 8.654], [9.471, 0.146, 12.468], [10.18, 3.0, 10.087], [8.826, 10.08, 11.115], [7.606, 3.208, 12.851], [3.147, 6.063, 6.895], [0.916, 5.227, 13.845], [7.966, 6.501, 6.152], [5.59, 8.183, 10.136], [7.883, 6.215, 12.011], [9.17, 2.751, 13.078], [3.481, 0.656, 8.315], [4.626, 3.267, 11.967], [1.668, 5.991, 7.585], [7.319, 9.601, 11.548], [1.436, 3.488, 6.286], [3.501, 7.051, 13.238], [1.966, 1.422, 13.344], [7.749, 8.847, 8.846], [5.149, 1.391, 18.818], [5.086, 1.118, 10.336], [3.63, 5.858, 10.929], [9.06, 3.06, 6.632], [9.16, 4.525, 7.276], [2.323, 1.757, 8.502], [1.197, 3.172, 10.739], [3.284, 1.434, 15.98], [2.434, 6.824, 10.577], [2.502, 4.258, 5.273], [5.231, 5.897, 5.495], [8.703, 7.764, 9.583], [7.064, 2.332, 11.598], [0.892, 1.212, 9.024], [1.892, 6.64, 9.065], [6.118, 8.54, 11.638], [9.543, 1.249, 13.668], [6.396, 6.218, 6.639], [0.45, 5.74, 12.39], [6.425, 4.864, 7.576], [9.197, 1.808, 7.665], [7.235, 4.771, 12.334], [5.918, 7.503, 7.495], [6.14, 3.351, 6.999], [2.119, 2.193, 6.95], [5.834, 2.175, 8.069], [2.44, 2.945, 9.661], [3.899, 4.96, 5.922], [6.188, 7.253, 16.234], [10.445, 3.09, 5.691], [4.702, 3.563, 6.25], [2.89, 2.069, 14.514], [1.566, 2.291, 12.047], [0.942, 4.662, 11.304], [0.575, 1.183, 14.161], [2.809, 2.357, 17.224], [5.458, 1.906, 11.732], [6.617, 7.186, 12.498], [8.911, 0.683, 9.95], [7.493, 2.953, 6.117], [4.821, 1.106, 16.09], [7.931, 6.655, 10.482], [9.587, 8.714, 10.566], [3.618, 7.962, 15.736], [9.209, 6.753, 8.483], [0.376, 6.528, 6.664], [5.028, 0.92, 8.733], [4.367, 6.03, 17.746], [9.854, 1.72, 9.147], [5.696, 10.062, 8.233], [9.309, 6.097, 7.035], [1.32, 4.409, 7.646], [1.16, 5.601, 15.385], [7.32, 10.172, 24.909], [3.671, 3.304, 20.919], [2.066, 2.437, 26.675], [5.57, 3.808, 25.2], [3.97, 0.762, 21.041], [8.381, 7.596, 18.072], [3.822, 6.392, 26.302], [9.73, 8.105, 20.791], [2.07, 3.807, 25.202], [5.586, 4.865, 21.248], [9.069, 9.058, 25.202], [9.275, 10.08, 19.076], [5.572, 5.246, 26.726], [7.413, 7.333, 22.58], [0.233, 1.867, 22.645], [7.318, 7.646, 24.718], [0.322, 6.393, 26.302], [0.317, 7.645, 24.718], [9.07, 7.688, 26.676], [7.361, 3.288, 20.918], [2.014, 4.67, 21.401], [5.571, 10.497, 26.725], [2.206, 10.06, 21.193], [0.46, 5.856, 20.926], [3.795, 5.956, 20.791], [8.841, 0.934, 22.599], [2.067, 7.687, 26.678], [1.707, 8.328, 20.203], [2.069, 9.057, 25.204], [7.321, 6.393, 26.302], [3.814, 7.645, 24.719], [4.046, 8.698, 21.052], [0.32, 1.144, 26.3], [0.32, 10.171, 24.912], [0.276, 7.385, 22.432], [8.988, 3.447, 23.068], [2.132, 1.043, 22.782], [0.426, 3.224, 21.24], [0.316, 2.395, 24.716], [5.554, 8.437, 18.728], [7.189, 9.891, 16.764], [8.91, 9.921, 21.122], [7.314, 2.18, 22.656], [9.07, 10.496, 26.726], [3.813, 2.395, 24.716], [3.24, 2.064, 19.208], [0.321, 4.922, 24.913], [2.07, 10.496, 26.726], [2.244, 3.59, 23.097], [5.567, 2.438, 26.671], [9.138, 6.228, 22.825], [3.815, 2.143, 22.645], [2.072, 5.245, 26.727], [3.82, 1.144, 26.3], [9.067, 2.438, 26.672], [3.82, 4.921, 24.912], [5.567, 7.688, 26.674], [9.07, 3.809, 25.2], [8.606, 0.855, 14.93], [7.32, 1.144, 26.299], [3.819, 10.171, 24.912], [9.056, 8.788, 23.059], [5.623, 1.015, 22.929], [5.569, 9.059, 25.201], [5.565, 10.011, 21.546], [7.315, 2.397, 24.715], [5.508, 8.804, 23.142], [3.764, 7.368, 22.641], [9.071, 5.247, 26.726], [2.091, 6.225, 22.771], [7.321, 4.924, 24.91], [5.511, 6.3, 22.739], [4.822, 5.206, 12.545], [6.854, 8.294, 17.51], [7.269, 5.902, 21.018], [0.018, 2.019, 17.719], [2.869, 8.44, 10.888], [0.688, 7.06, 15.788], [5.557, 3.606, 22.903], [6.604, 2.318, 19.334], [4.307, 6.328, 15.988], [2.658, 0.064, 12.767], [5.149, 5.389, 14.726], [1.229, 7.002, 11.742], [2.718, 5.377, 15.729], [1.641, 8.816, 16.029], [0.418, 4.504, 16.368], [4.88, 9.074, 12.548], [0.454, 3.681, 18.016], [2.043, 8.136, 17.701], [2.062, 0.598, 19.402], [3.071, 8.689, 12.697], [9.384, 6.168, 12.589], [7.746, 2.118, 18.018], [9.156, 4.727, 21.258], [7.015, 0.874, 20.642], [7.149, 8.802, 21.16], [2.458, 10.463, 16.085], [1.759, 8.728, 14.148], [3.539, 7.538, 19.25], [2.062, 8.779, 22.963], [9.086, 0.496, 17.136], [0.292, 0.159, 21.407], [5.749, 3.908, 19.225], [9.625, 4.377, 18.884], [0.041, 9.434, 16.621], [5.414, 0.928, 12.999], [10.479, 8.318, 18.837], [1.894, 3.897, 19.108], [6.367, 1.108, 14.775], [6.829, 3.042, 14.224]]}, "structure_after_r2SCAN": {"cell_angstrom": [10.5, 10.5, 32.0], "elements": "Si O O Si Si O O O O Si O O O Si O Si O Si O O O O Si O Si Si Si Si O O Si O O O Si Si Si Si O O O O Si O O O Si O O O O O O O O Si O O O O O O O O O Si O Si O Si O Si O O O Hf O O Hf O Hf Hf Hf O O Hf Hf O Hf O O O Hf O Hf O O O O O Hf Hf O O Hf O Hf O O O O O O Hf Hf O O Hf O O O O O Hf O Hf O O O Hf O Hf O O O Hf Hf O O Hf O O O O Yb W O O O O O W W O O O O W O O W O O W O O Yb O O O O Yb O Yb O O O O O Yb O Yb O", "tags": "011110101110101011011100011100110011010010000101001111111101111000100001212211212121211222211211112122212211112111122122121122222212211212112121111111111111111111111111111111111111111", "positions_angstrom": [[6.169, 8.598, 8.654], [9.548, 0.15, 12.443], [10.177, 3.034, 10.031], [8.883, 10.073, 11.11], [7.663, 3.22, 12.795], [3.147, 6.063, 6.895], [0.947, 5.253, 13.771], [7.966, 6.501, 6.152], [5.622, 8.189, 10.148], [7.907, 6.226, 12.0], [9.234, 2.77, 12.99], [3.481, 0.656, 8.315], [4.658, 3.243, 11.955], [1.668, 5.991, 7.585], [7.392, 9.573, 11.555], [1.436, 3.488, 6.286], [3.509, 7.079, 13.149], [2.046, 1.499, 13.251], [7.749, 8.847, 8.846], [5.081, 1.458, 18.689], [5.106, 1.102, 10.336], [3.647, 5.85, 10.866], [9.06, 3.06, 6.632], [9.16, 4.525, 7.276], [2.323, 1.757, 8.502], [1.195, 3.231, 10.676], [3.304, 1.56, 15.884], [2.462, 6.851, 10.558], [2.502, 4.258, 5.273], [5.231, 5.897, 5.495], [8.724, 7.78, 9.572], [7.102, 2.338, 11.553], [0.892, 1.212, 9.024], [1.892, 6.64, 9.065], [6.165, 8.546, 11.646], [9.632, 1.288, 13.606], [6.396, 6.218, 6.639], [0.463, 5.786, 12.334], [6.425, 4.864, 7.576], [9.197, 1.808, 7.665], [7.282, 4.768, 12.256], [5.918, 7.503, 7.495], [6.14, 3.351, 6.999], [2.119, 2.193, 6.95], [5.834, 2.175, 8.069], [2.444, 2.982, 9.609], [3.899, 4.96, 5.922], [6.217, 7.389, 16.059], [10.445, 3.09, 5.691], [4.702, 3.563, 6.25], [2.945, 2.198, 14.41], [1.587, 2.372, 11.979], [0.916, 4.722, 11.22], [0.667, 1.225, 14.08], [2.799, 2.468, 17.128], [5.507, 1.892, 11.722], [6.648, 7.186, 12.501], [8.926, 0.684, 9.952], [7.493, 2.953, 6.117], [4.838, 1.232, 16.02], [7.949, 6.686, 10.479], [9.646, 8.726, 10.522], [3.651, 8.105, 15.575], [9.209, 6.753, 8.483], [0.376, 6.528, 6.664], [5.028, 0.92, 8.733], [4.401, 6.168, 17.606], [9.854, 1.72, 9.147], [5.696, 10.062, 8.233], [9.309, 6.097, 7.035], [1.32, 4.409, 7.646], [1.197, 5.7, 15.29], [7.253, 10.222, 24.749], [3.622, 3.391, 20.797], [1.999, 2.486, 26.514], [5.503, 3.857, 25.039], [3.915, 0.841, 20.911], [8.407, 7.656, 17.914], [3.755, 6.441, 26.142], [9.714, 8.193, 20.66], [2.003, 3.856, 25.041], [5.523, 4.942, 21.128], [9.002, 9.108, 25.042], [9.221, 10.141, 18.958], [5.506, 5.296, 26.565], [7.351, 7.397, 22.437], [0.172, 1.934, 22.49], [7.251, 7.696, 24.558], [0.255, 6.443, 26.142], [0.25, 7.695, 24.557], [9.003, 7.737, 26.515], [7.285, 3.364, 20.787], [1.958, 4.753, 21.275], [5.504, 10.546, 26.564], [2.147, 10.147, 21.051], [0.405, 5.924, 20.805], [3.732, 6.039, 20.656], [8.78, 1.002, 22.443], [2.0, 7.736, 26.517], [1.694, 8.414, 20.052], [2.002, 9.107, 25.043], [7.254, 6.442, 26.141], [3.748, 7.695, 24.558], [4.012, 8.784, 20.908], [0.253, 1.193, 26.139], [0.253, 10.22, 24.751], [0.214, 7.438, 22.304], [8.927, 3.503, 22.916], [2.073, 1.119, 22.622], [0.376, 3.287, 21.086], [0.249, 2.444, 24.555], [5.573, 8.525, 18.598], [7.208, 10.008, 16.627], [8.868, 9.986, 20.997], [7.259, 2.243, 22.514], [9.003, 10.546, 26.565], [3.746, 2.444, 24.556], [3.204, 2.156, 19.102], [0.254, 4.972, 24.752], [2.003, 10.545, 26.566], [2.178, 3.652, 22.948], [5.5, 2.487, 26.51], [9.071, 6.307, 22.667], [3.756, 2.208, 22.503], [2.006, 5.294, 26.567], [3.753, 1.193, 26.14], [9.0, 2.487, 26.511], [3.753, 4.971, 24.752], [5.5, 7.737, 26.513], [9.003, 3.858, 25.039], [8.704, 0.928, 14.877], [7.254, 1.194, 26.138], [3.752, 10.22, 24.752], [8.997, 8.85, 22.912], [5.57, 1.083, 22.779], [5.502, 9.108, 25.041], [5.516, 10.086, 21.403], [7.248, 2.447, 24.555], [5.435, 8.873, 22.988], [3.702, 7.45, 22.493], [9.004, 5.296, 26.565], [2.038, 6.297, 22.63], [7.254, 4.973, 24.749], [5.44, 6.37, 22.589], [4.855, 5.208, 12.462], [6.881, 8.396, 17.377], [7.199, 5.976, 20.887], [0.009, 2.126, 17.609], [2.919, 8.465, 10.842], [0.739, 7.183, 15.635], [5.499, 3.667, 22.762], [6.548, 2.393, 19.186], [4.352, 6.457, 15.844], [2.761, 0.165, 12.645], [5.207, 5.461, 14.618], [1.242, 7.047, 11.691], [2.757, 5.495, 15.619], [1.665, 8.93, 15.918], [0.418, 4.669, 16.307], [4.955, 9.103, 12.562], [0.404, 3.803, 17.934], [2.071, 8.236, 17.579], [2.007, 0.71, 19.281], [3.131, 8.758, 12.655], [9.405, 6.214, 12.577], [7.69, 2.187, 17.845], [9.089, 4.793, 21.121], [6.956, 0.954, 20.494], [7.106, 8.888, 21.048], [2.494, 10.582, 15.968], [1.765, 8.851, 14.011], [3.546, 7.629, 19.134], [2.005, 8.847, 22.81], [9.105, 0.604, 17.06], [0.24, 0.237, 21.264], [5.692, 3.992, 19.088], [9.545, 4.484, 18.79], [0.053, 9.546, 16.502], [5.524, 0.934, 13.001], [10.471, 8.412, 18.724], [1.862, 4.034, 19.002], [6.453, 1.144, 14.794], [6.916, 3.076, 14.183]]}, "run_times": ["melt and quench of 2 cells with the learned potential PET-MAD, 64 runs (183 atoms): 2,363 to 5,221 s each on 4 vCPUs (AMD EPYC, Intel Xeon).", "r²SCAN relaxation in VASP, 128 runs (183 atoms): 1,918 to 6,652 s each on 16 vCPUs (AMD EPYC, Intel Xeon).", "HSE06 single point in VASP, 4 runs (183 atoms): 1,917 to 3,871 s each on 16 vCPUs (AMD EPYC)."]}